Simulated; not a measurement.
{"formula": "Zr6NiS2", "space_group": "P-62m", "property": "Bader charges", "method": {"name": "r²SCAN, with Bader's analysis of the density", "program": "our DFT code", "known_error": "In our tests on over 100 crystals, our DFT code's and VASP's mean charges of an element differed by 0.01 e in the median, and by about 0.3 e at most, in perchlorates, where our DFT code's match a calculation with all the electrons."}, "notes": ["Sites are numbered by element in the order of the structure's list, and are given only where an element's atoms differ by 0.05 e or more.", "A Bader charge is not an oxidation state: in a salt it's usually smaller, and in an alloy it also counts how the atoms share the space.", "Our own script averages the atoms' charges, and gives any maximum of the density on a bond between two like atoms of a non-metal or metalloid to those atoms.", "Electrons between the atoms, as in an electride, count as an atom's unless the density has a maximum there."], "caution": "The crystal's structure or ground state is in some doubt; see the notes after the results.", "structure": {"cell": {"a": 7.285, "c": 3.606}, "sites": [["Zr", "3f", 0.4183, 0, 0], ["Zr", "3g", 0.7492, 0, 0.5], ["Ni", "1a", 0, 0, 0], ["S", "2d", "1/3", "2/3", 0.5]], "relaxed_in": "r²SCAN", "starting_structure": "a calculated one from the Alexandria database"}, "values": {"mean_charges_e": {"Zr": 0.87, "Ni": -1.88, "S": -1.68}, "charges_of_unlike_sites_e": {"Zr1": 0.8, "Zr2": 0.95}, "mean_basin_volumes_Å3": {"Zr": 17.3, "Ni": 19.1, "S": 21.5}}, "ground_state": {"method": "r²SCAN", "program": "our DFT code", "energy_above_hull_meV_per_atom": 83, "magnetic_order": "none"}, "notes_on_the_results": {"notes": ["The remaining notes are on the crystal's structure and ground state.", "The crystal lies 83 meV per atom above another structure of this formula, one built by analogy with a form of Zr₆FeS₂, in space group Pnnm."]}, "run_times": {"this_property": ["Our DFT code, r²SCAN single point with Bader charges (9 atoms, 686 k-points): 37 s on 4 vCPUs (AMD EPYC)."]}}